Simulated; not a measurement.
{"formula": "Ba2Ho(BO3)2Cl", "space_group": "P2_1/m", "property": "orbital make-up of the electronic states", "method": {"name": "r²SCAN, with Löwdin's projections of the states", "program": "our DFT code", "known_error": "In our tests on 61 crystals, our DFT code and VASP agreed within 0.05 eV on a centre and 1 point on a share nine times in ten, but another choice of orbitals often changes a share by 10 to 60% of itself, and typically moves a centre by 0.1 eV, or by 0.3 for an early metal's d and 0.7 for a metal's p."}, "notes": ["Our DFT code projects the states on free atoms' orbitals, made orthogonal by Löwdin's method, and our own script averages over energy, so counts and shares are approximate.", "A shell's centre is the mean energy of the middle 80% of its filled states, over all its element's atoms, and its marks are the means around their 10% and 90% points. Its count includes its share of the bonds, so a formally empty shell has one too.", "What a shell has below the lowest energy that is counted, as in the 2s bands of N, O and F, is left out, so its count can be short.", "Energies are from the valence-band top, and states are counted down to −12 eV, or −17 for Ba 5p. A shell may have gaps between its marks, so its centre is a mean and needn't be a level. Weight in a distant band can pull a mark far out, and the centre too.", "The shares of the highest filled and the lowest empty state are means over any states that are degenerate with them. Those within 0.3 eV can differ, since a flatter band nearby can outweigh that state.", "The rest of the states lies in shells that aren't named, such as most elements' outer s, or in no orbital, as between the atoms. Most metals' empty p shells aren't projected on, so their neighbours' counts and shares take in part of that weight.", "The empty d shell of Ba is projected on for the shares, and not for the counts.", "The d shells of Ba and Ho are wide enough to take in part of the neighbours' states, so their weight in the filled states can be too high.", "These states are calculated without spin–orbit coupling, which would split Ba 5p.", "The remaining notes are on the crystal's structure and ground state.", "Ho is calculated as trivalent, with its 4f electrons held in the core, so their moment and levels are left out. Its PAW file is pslibrary's, regenerated with an added f projector that was set by agreement with VASP.", "The gap in r²SCAN is usually too narrow, but the 4f levels that are left out, above all Pr's and Tb's, can really lie inside a wide gap, and make the real one narrower still."], "structure": {"cell": {"a": 6.412, "b": 5.297, "c": 11.283, "beta": 96.17}, "sites": [["Ba", "2e", 0.0915, 0.25, 0.205], ["Ba", "2e", 0.3433, 0.25, 0.5757], ["Ho", "2e", 0.3484, 0.25, 0.9138], ["B", "2e", 0.6232, 0.25, 0.2733], ["B", "2e", 0.7898, 0.25, 0.9278], ["O", "2e", 0.4761, 0.25, 0.3531], ["O", "2e", 0.9938, 0.25, 0.9075], ["O", "4f", 0.2921, 0.5272, 0.764], ["O", "4f", 0.3255, 0.5303, 0.0649], ["Cl", "2e", 0.8513, 0.25, 0.5869]], "relaxed_in": "r²SCAN", "starting_structure": "a measured one from the Crystallography Open Database"}, "values": {"filled_shells": {"Ba 5p": {"electrons_per_atom": 5.9, "centre_eV": -10.8, "lower_mark_eV": -11.1, "upper_mark_eV": -10.0}, "Ho 5d": {"electrons_per_atom": 1.2, "centre_eV": -3.3, "lower_mark_eV": -5.7, "upper_mark_eV": -1.1}, "B 2p": {"electrons_per_atom": 1.1, "centre_eV": -4.05, "lower_mark_eV": -5.1, "upper_mark_eV": -3.1}, "O 2p": {"electrons_per_atom": 5.0, "centre_eV": -2.4, "lower_mark_eV": -5.2, "upper_mark_eV": -0.6}, "Cl 3p": {"electrons_per_atom": 5.8, "centre_eV": -2.13, "lower_mark_eV": -2.6, "upper_mark_eV": -1.5}}, "shares_within_0.3_eV_of_the_valence_band_top_percent": {"O 2p": 92, "Ba 5d": 3, "Cl 3p": 2, "Ho 5d": 1, "the rest": 2}, "shares_within_0.3_eV_of_the_conduction_band_bottom_percent": {"Ba 5d": 69, "Ho 5d": 5, "O 2p": 5, "B 2p": 2, "Cl 3p": 1, "the rest": 18}, "shares_of_the_highest_filled_state_percent": {"O 2p": 97, "Ba 5d": 1, "Cl 3p": 1, "the rest": 1}, "shares_of_the_lowest_empty_state_percent": {"Ba 5d": 75, "Ho 5d": 9, "O 2p": 4, "B 2p": 2, "the rest": 10}}, "ground_state": {"method": "r²SCAN", "program": "our DFT code", "energy_above_hull_meV_per_atom": 0, "magnetic_order_without_4f_moments": "none"}, "notes_on_the_results": {"notes": ["The highest energy at which Ba 5p holds most of the states is −10.54 eV, and the next band begins 4.30 eV above that."]}, "run_times": {"this_property": ["Our DFT code, r²SCAN single point with density of states, 2 runs (24 atoms, 60 k-points, 495-point k-mesh for the density of states): 42 to 56 s each on 16 vCPUs (AMD EPYC).", "Of these, the runs added for the analysis of the shells (methods run: r²SCAN) used 11 vCPU-minutes.", "Of these, the runs added for the analysis of the band edges (methods run: r²SCAN) used 15 vCPU-minutes.", "A calculation may also rest on runs that weren't added for it."]}}